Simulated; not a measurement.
{"formula": "Rb2HgNpBr6", "space_group": "R-3", "property": "effective masses", "method": {"name": "r²SCAN+rVV10 without spin–orbit coupling or phonons, as the bare bands' conductivity masses, averaged over each edge's carriers at 300 K", "program": "The DFT code and BoltzTraP2 26.3.1", "known_error": "We have no test on magnets or on bands as narrow as its electrons', whose masses depend strongly on the functional, and whose real carriers often hop as small polarons."}, "notes": ["A carrier's mass is the harmonic mean over directions.", "The distance to the next band is the least at one k-point, among the states within 0.1 eV of the edge.", "The masses are averaged over magnetic domains.", "The moments are held in their order, which a real crystal may have lost at 300 K. Another order, even of nearly the same energy, can halve or double a heavy mass.", "In reality an actinide's 5f bands are much changed by spin–orbit coupling and by correlation, which are left out, so the figures for any edge that is made of them are only a rough guide.", "The remaining notes are on the crystal's structure and ground state.", "A partly filled 5f shell has several states in r²SCAN, and a calculation can end in one that is up to 0.1 eV per atom above the lowest, with another gap and another ranking of the magnetic orders.", "The ground state's moments on neptunium are the spins alone, without the orbital moments that spin–orbit coupling brings. The real moments on neptunium, and their order, may be quite different, or they may vanish.", "r²SCAN puts the filled 5f levels of neptunium too high and the empty ones too low, so the real gap may be much wider than r²SCAN's, as it was by 1.5 to 2 eV in our tests of three dioxides.", "r²SCAN+rVV10 can choose the wrong magnetic order, or give one to a crystal that really has none."], "caution": "The crystal's structure or ground state is in some doubt; see the notes after the results.", "structure": {"cell": {"a": 8.799, "c": 16.79}, "sites": [["Rb", "6c", 0, 0, 0.2291], ["Hg", "3a", 0, 0, 0], ["Np", "3b", 0, 0, 0.5], ["Br", "18f", 0.0267, 0.2713, 0.5932]], "relaxed_in": "r²SCAN+rVV10", "starting_structure": "a calculated one from the Alexandria database"}, "values": {"electron_mass_mₑ": 18, "electron_masses_by_direction_mₑ": {"in the ab plane": 21, "along c": 14}, "electron_density_of_states_mass_mₑ": 12, "effective_density_of_conduction_states_at_300_K_per_cm3": 1e+21, "distance_to_the_next_conduction_band_of_its_spin_eV": 0.0, "hole_mass_mₑ": 2.2, "hole_masses_by_direction_mₑ": {"in the ab plane": 1.7, "along c": 6.0}, "hole_density_of_states_mass_mₑ": 2.1, "effective_density_of_valence_states_at_300_K_per_cm3": 7.6e+19, "distance_to_the_next_valence_band_of_its_spin_eV": 0.06}, "ground_state": {"method": "r²SCAN+rVV10", "program": "dft", "energy_above_hull_meV_per_atom": 113, "magnetic_order": "antiferromagnetic"}, "notes_on_the_results": {"notes": ["The magnetic cell is twice as large as the crystal's primitive cell. That folds the bands, so the next band can be the same one, brought from another wavevector.", "The remaining notes are on the crystal's structure and ground state.", "The crystal's relaxation moved far from the starting structure.", "The crystal's relaxation began in space group R3 with 10 atoms in the primitive cell, and ended within 0.03 Å of the higher symmetry of space group R-3."]}, "run_times": {"this_property": ["r²SCAN+rVV10 single point with band energies, 6 runs (20 atoms, 108 k-points, spin-polarised): from 8.7 min (bands at 201 k-points) to 22 min (bands at 287 k-points) on 16 vCPUs, summing to 98 min.", "BoltzTraP2, band interpolation and Boltzmann transport (20 atoms, 12 bands, 506 irreducible k-points): 5 s on 4 vCPUs (Intel Xeon).", "Together these used 26 vCPU-hours."]}}